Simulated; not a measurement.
{"formula": "SrAgTaS4", "space_group": "P2_1/m", "property": "effective masses", "method": {"name": "r²SCAN+rVV10 without spin–orbit coupling or phonons, as the bare bands' conductivity masses, averaged over each edge's carriers at 300 K", "program": "The DFT code and BoltzTraP2 26.3.1", "known_error": "In our tests against HSE06 with spin–orbit coupling, r²SCAN's mean masses were 8% off for the electrons of 12 semiconductors and 13% off for the holes of nine, which were mostly too light."}, "notes": ["A carrier's mass is the harmonic mean over directions.", "The distance to the next band is the least at one k-point, among the states within 0.1 eV of the edge.", "Spin–orbit coupling on its heavy atoms can change the masses markedly.", "Coordinates of k are in the reciprocal axes of the conventional cell.", "The remaining notes are on the crystal's structure and ground state.", "r²SCAN+rVV10 puts Cu's and Ag's filled d levels too high, so such a compound's gap is typically 0.6 to 1.1 eV too narrow, and can close."], "caution": "The crystal's structure or ground state is in some doubt; see the notes after the results.", "values": {"electron_mass_mₑ": 1.6, "electron_masses_by_direction_mₑ": {"along b": 0.88, "at 5° from a": 1.7, "at 5° from the normal to the ab plane": 11}, "electron_density_of_states_mass_mₑ": 3.0, "effective_density_of_conduction_states_at_300_K_per_cm3": 1.3e+20, "conduction_bottom_at": "near k = (0.05, 0, −0.25)", "distance_to_the_next_conduction_band_eV": 0.14, "hole_mass_mₑ": 1.8, "hole_masses_by_direction_mₑ": {"at 14° from the normal to the bc plane": 0.9, "along b": 3.1, "at 14° from c": 4.2}, "hole_density_of_states_mass_mₑ": 2.3, "effective_density_of_valence_states_at_300_K_per_cm3": 8.8e+19, "valence_top_at": "zone-boundary point k = (0.5, 0, 0)", "distance_to_the_next_valence_band_eV": 0.01}, "structure": {"cell": {"a": 6.23, "b": 7.042, "c": 7.95, "beta": 104.18}, "sites": [["Ag", "2e", 0.2306, 0.25, 0.3979], ["Sr", "2e", 0.2721, 0.25, 0.9317], ["Ta", "2e", 0.7242, 0.25, 0.3173], ["S", "2e", 0.8953, 0.25, 0.0951], ["S", "2e", 0.9538, 0.25, 0.5877], ["S", "4f", 0.4836, 0.0012, 0.2637]], "relaxed_in": "r²SCAN+rVV10", "starting_structure": "a calculated one from the Alexandria database"}, "ground_state": {"method": "r²SCAN+rVV10", "program": "dft", "energy_above_hull_meV_per_atom": 74, "magnetic_order": "none"}, "notes_on_the_results": {"notes": ["The remaining notes are on the crystal's structure and ground state.", "The crystal's relaxation moved far from the starting structure."]}, "run_times": {"this_property": ["r²SCAN+rVV10 single point with band energies, 5 runs (14 atoms, 30 k-points): from 10 s (bands at 53 k-points) to 21 s (bands at 320 k-points) on 16 vCPUs (AMD EPYC), summing to 89 s.", "r²SCAN+rVV10 single point with band energies (14 atoms, 30 k-points, bands at 1 k-point): 9 s on 4 vCPUs (AMD EPYC).", "BoltzTraP2, band interpolation and Boltzmann transport (14 atoms, 7 bands, 563 irreducible k-points): 4 s on 4 vCPUs (AMD EPYC).", "Together these used 25 vCPU-minutes."]}}